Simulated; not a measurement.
{"formula": "MnRuAs", "space_group": "Pnma", "property": "Mössbauer parameters", "of": {"nucleus": "99Ru"}, "method": {"name": "r²SCAN", "program": "dft", "known_error": "In our tests its isomer shifts missed 11 measured ones by 0.06 mm/s on average, of a range of 1.9."}, "notes": ["The parameters are for atoms at rest. Velocities are for the γ ray of 89.4 keV. The coupling is eQVzz, for the excited level's tabulated quadrupole moment Q of +231 mb (Stone, IAEA, INDC(NDS)-0833, 2021).", "The hyperfine field rests on the calculated magnetic order, leaves out its orbital and dipolar parts, which can be as large, and isn't given as a value. In our tests on two oxides, with parallel spins, it was 0.9 and 2.9 times the measured one.", "The isomer shift is against Ru metal, from the density at the nucleus by a straight line that is fitted to the measured shifts of 11 sites. Four of those are complex ions, which we calculated in salts of our own choice. We haven't compared this nucleus's calculated couplings with measured ones.", "The gradients are those of the magnetic state, whose order, uneven filling of the orbitals or slight distortion can give a site a gradient or an asymmetry that the structure's symmetry forbids.", "A range runs over a site's atoms, which the magnetic state makes differ.", "The remaining notes are on the crystal's structure and ground state.", "r²SCAN can give a metal moments that are too large, or that the real one lacks, and can choose the wrong order.", "r²SCAN's large moments on Mn made several metals' volumes over 5% too large in our tests."], "caution": "The crystal's structure or ground state is in some doubt; see the notes after the results.", "structure": {"cell": {"a": 6.368, "b": 3.899, "c": 7.251}, "sites": [["Mn", "4c", 0.0241, 0.25, 0.1736], ["Ru", "4c", 0.1556, 0.25, 0.5595], ["As", "4c", 0.277, 0.25, 0.8718]], "relaxed_in": "r²SCAN", "starting_structure": "a calculated one from the Open Quantum Materials Database"}, "values": {"sites": {"Ru": {"isomer_shift_mm_per_s": -0.49, "quadrupole_coupling_mm_per_s": -0.24, "Vzz_1e21_V_per_m2": -3.04, "asymmetry": {"from": 0.15, "to": 0.59}, "contact_hyperfine_field_T": null}}}, "ground_state": {"method": "r²SCAN", "program": "dft", "energy_above_hull_meV_per_atom": 23, "magnetic_order": "antiferromagnetic"}, "notes_on_the_results": {"notes": ["At Ru the calculation gives a contact hyperfine field of size 0.6 to 9.9 T.", "By Löwdin's projections, Ru's d orbitals hold 7.62 electrons, and dxy + dx²−y² − (dxz + dyz)/2 − dz² is −0.02, with z along the axis of Vzz. These counts move charge from anions to cations, so they compare only between sites with like neighbours, and to about 0.03 electron. A positive imbalance makes Vzz more positive, but uneven p orbitals, which aren't counted, often outweigh it.", "The remaining notes are on the crystal's structure and ground state.", "The crystal lies 23 meV per atom above another structure of this formula, a measured one (COD 1008987) in space group P-62m.", "The ground state's bands, in r²SCAN, touch or overlap only slightly, and that functional can close a real gap."]}, "run_times": {"this_property": ["r²SCAN single point with electric field gradients, 2 runs (24 atoms, spin-polarised): 2.5 min (240 k-points) and 7.7 min (550 k-points) on 16 vCPUs (Intel Xeon).", "r²SCAN single point (24 atoms, 264 k-points, spin-polarised): 2.1 min on 16 vCPUs (AMD EPYC).", "Together these used 3.3 vCPU-hours."]}}